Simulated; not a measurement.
{"property": "binding energies and charge levels of a defect pair", "host": "β-Ga₂O₃", "formula": "Ga2O3", "space_group": "C2/m", "defect": "Al on a site of Ga next to Ca on a site of Ga", "symbol": "Al_Ga–Ca_Ga", "method": "The defects' values and the gaps are calculated by DFT, and not measured. The main ones are the hybrid HSE06's, with PBE0's and r²SCAN's beside them where those were obtained. The program is the DFT code, a plane-wave PAW code, at 420 eV, with one mean-value k-point in each supercell. In every functional the cell is held at r²SCAN's lattice, and the host's sites and the distances between them are r²SCAN's. At each charge r²SCAN relaxed many starts in the small cell (sites, bonds made or broken, spins and random moves), and the best of those in the main cell. HSE06 then relaxed the best few at the charges that might be stable, with further starts where a carrier might settle on one atom. PBE0, whose gap is wider, relaxed HSE06's lowest states again. Charged cells have Kumagai and Oba's correction (Phys. Rev. B 89, 195205), by our own code, with the static permittivity. Band edges are the perfect crystal's in the same functional, a hybrid's from a coarse mesh plus r²SCAN's change to a fine one, and they aren't shifted to the measured gap. As a check of the size, r²SCAN's lowest structures were relaxed again in the large cell. There is no spin–orbit coupling, dispersion term or vibrational energy. Each run's spin is collinear and fixed. Open shells with no net spin were tried only on dangling bonds in a covalent crystal, or where some moments had turned over by themselves. Holes on separate anions were mostly tried only with parallel spins, so their net spin is undecided.", "known_error": "Against 60 measured levels of pairs, most of them in Si and none a deep one in an oxide, this method's HSE06 missed by 0.09 eV on average and by at most 0.42, so close levels or spins may be in the wrong order, and 14 of the 60 came out metastable or at or beyond a band's edge. Against 18 measured binding energies HSE06 missed by 0.21 eV on average and by at most 0.74, nearly always binding too strongly. Other functionals' values weren't checked against measurements. Levels in wide-gap oxides and nitrides are probably less sure, since they move with the share of exact exchange. The large cell moved about 95% of r²SCAN's levels and bindings by 0.09 eV or less, though it tends to move a layered host's further. Searching 61 defects again, with three times the random moves, found a lower state in HSE06 for 5 of them, by 0.2 to 0.5 eV, and at 7 of 183 stable charges.", "definitions": "The two parts are nearest neighbours of their kinds of site, and an interstitial lies beside its partner or on an atom beside it. A binding energy is the separate parts' energy less the pair's, so it's positive where they attract. At a fixed charge the parts share it in the cheapest way that their counted states allow, which may leave a hole (h⁺) or an electron (e⁻) to the crystal. At a given Fermi level each has its own stable charge, and electrons come and go at that level. A neutral defect is the lowest of its neutral state and its charged ones with their carriers given to the crystal, at the band's edge or self-trapped. Each charge has the lowest sites, shape and spin that were found for it, so a level may join states on unlike sites. Levels are thermodynamic. Stable charges, structures and unlabelled values are HSE06's. A level at or just beyond an edge is of a localised state, and may lie inside the real gap, above all where HSE06's is too narrow. Another functional's values are for the same charges, from its own valence band, and may lie outside its own gap. They're left out where no such state was obtained in it, or its lowest isn't counted. A state isn't counted if a carrier has over 30% of its weight spread on the far half of the atoms, so shallow, hydrogen-like levels are missing, and such a donor or acceptor shows as charged across the gap. Nor is one in which the host breaks down at an extreme charge, by joining its anions with more holes than the parts bring or by further atoms leaving their sites, though most that have a milder charge's shape do count, as do most pairs with v_O at +2. Such states weren't searched in full. A state's energy is its cell's less the perfect cell's, with its electrons exchanged at the valence band's top and no reservoir for its atoms. Its nearest atoms are in Å from its middle. An atom's moment is the spin in its share of the cell, which can be a neighbour's dangling bond's. A small v is a vacancy.", "band_gap_eV": {"HSE06": 4.18, "PBE0": 4.9, "r2SCAN": 3.03}, "binding_energies": {"at_fixed_charge": [{"reaction": "Al_Ga(0) + Ca_Ga(+1) → Al_Ga–Ca_Ga(+1)", "binding_eV": {"HSE06": 0.12, "PBE0": 0.13, "r2SCAN": 0.65, "r2SCAN_in_the_large_cell": 0.66}}, {"reaction": "Al_Ga(0) + Ca_Ga(0) → Al_Ga–Ca_Ga(0)", "binding_eV": {"HSE06": 0.1, "PBE0": 0.09, "r2SCAN": 0.07, "r2SCAN_in_the_large_cell": 0.07}}, {"reaction": "Al_Ga(0) + Ca_Ga(-1) → Al_Ga–Ca_Ga(-1)", "binding_eV": {"HSE06": 0.05, "PBE0": 0.05, "r2SCAN": 0.05, "r2SCAN_in_the_large_cell": 0.05}}], "by_fermi_level_in_HSE06": [{"fermi_level": "the host's own trapped hole's", "reaction": "Al_Ga(0) + Ca_Ga(+1) → Al_Ga–Ca_Ga(+1)", "binding_eV": {"HSE06": 0.12}}, {"fermi_level": "mid-gap", "reaction": "Al_Ga(0) + Ca_Ga(-1) → Al_Ga–Ca_Ga(-1)", "binding_eV": {"HSE06": 0.05}}, {"fermi_level": "the conduction band's bottom", "reaction": "Al_Ga(0) + Ca_Ga(-1) → Al_Ga–Ca_Ga(-1)", "binding_eV": {"HSE06": 0.05}}], "between_neutral_defects_in_HSE06": {"binding_eV": {"HSE06": 0.1}, "with_their_carriers_in_the_crystal": []}}, "stable_charges_in_HSE06": [1, 0, -1], "charge_transition_levels": [{"transition": "(+1/0)", "above_valence_band_eV": {"HSE06": 0.47, "PBE0": 0.86, "r2SCAN": -0.1, "r2SCAN_in_the_large_cell": -0.08}, "below_conduction_band_in_HSE06_eV": 3.71}, {"transition": "(0/-1)", "above_valence_band_eV": {"HSE06": 0.81, "PBE0": 1.2, "r2SCAN": 0.22, "r2SCAN_in_the_large_cell": 0.23}, "below_conduction_band_in_HSE06_eV": 3.37}], "parts_alone": {"Al_Ga": {"stable_charges_in_HSE06": [0], "charge_transition_levels": []}, "Ca_Ga": {"stable_charges_in_HSE06": [1, 0, -1], "charge_transition_levels": [{"transition": "(+1/0)", "above_valence_band_eV": {"HSE06": 0.45, "PBE0": 0.83, "r2SCAN": -0.67, "r2SCAN_in_the_large_cell": -0.66}, "below_conduction_band_in_HSE06_eV": 3.74}, {"transition": "(0/-1)", "above_valence_band_eV": {"HSE06": 0.77, "PBE0": 1.15, "r2SCAN": 0.2, "r2SCAN_in_the_large_cell": 0.21}, "below_conduction_band_in_HSE06_eV": 3.42}]}}, "states": [{"method": "HSE06", "charge": 1, "stable_for_fermi_levels_eV": [0.0, 0.47], "net_spin_μB": 2, "structure": "One Ca lies on a 6-fold site of Ga, with 6 O at 2.12 to 2.31 Å. One Al lies on a 6-fold site of Ga, with 6 O at 1.88 to 1.96 Å. Those two atoms are 3.18 Å apart. Its largest moments, in μB, are 0.85 on O and 0.83 on O.", "energy_eV": {"HSE06": 5209.056}, "of_which_Kumagai_Oba_correction_eV": 0.131, "nearest_atoms": ["Ca -0.02 -1.59 -0.07", "Al 0.02 1.59 0.07", "O 0.32 2.98 -1.16", "O -0.15 2.97 1.35", "O -1.81 1.41 -0.41", "O 1.88 1.46 0.56", "O -0.11 0.16 1.37", "O 0.32 0.29 -1.37", "O -2.10 -1.61 -0.51", "O 2.07 -1.60 0.69", "O -0.11 -3.31 1.40", "O 0.41 -3.41 -1.43"]}, {"method": "HSE06", "charge": 0, "stable_for_fermi_levels_eV": [0.47, 0.81], "net_spin_μB": 1, "structure": "One Ca lies on a 6-fold site of Ga, with 6 O at 2.14 to 2.32 Å. One Al lies on a 6-fold site of Ga, with 6 O at 1.88 to 1.96 Å. Those two atoms are 3.22 Å apart. Its largest moments, in μB, are 0.83 on O.", "energy_eV": {"HSE06": 5209.53}, "of_which_Kumagai_Oba_correction_eV": 0, "nearest_atoms": ["Ca -0.01 1.61 -0.10", "Al 0.01 -1.61 0.10", "O 0.31 -3.00 -1.13", "O -0.15 -2.99 1.38", "O -1.82 -1.43 -0.38", "O 1.87 -1.49 0.59", "O -0.12 -0.17 1.39", "O 0.32 -0.32 -1.35", "O -2.12 1.58 -0.45", "O 0.49 3.35 -1.31", "O 2.07 1.56 0.74", "O -0.12 3.27 1.44"], "next_state_found": {"method": "HSE06", "higher_by_eV": {"HSE06": 0.05}, "net_spin_μB": 1, "structure": "One Ca lies on a 6-fold site of Ga, with 6 O at 2.18 to 2.32 Å. One Al lies on a 6-fold site of Ga, with 6 O at 1.82 to 2.00 Å. Those two atoms are 3.10 Å apart. Its largest moments, in μB, are 0.59 on O and 0.36 on O."}}, {"method": "HSE06", "charge": -1, "stable_for_fermi_levels_eV": [0.81, 4.18], "net_spin_μB": 0, "structure": "One Ca lies on a 6-fold site of Ga, with 6 O at 2.16 to 2.32 Å. One Al lies on a 6-fold site of Ga, with 6 O at 1.82 to 2.01 Å. Those two atoms are 3.08 Å apart.", "energy_eV": {"HSE06": 5210.341}, "of_which_Kumagai_Oba_correction_eV": 0.161, "nearest_atoms": ["Ca -0.01 1.54 -0.06", "Al 0.01 -1.54 0.06", "O 0.43 -0.29 -1.20", "O 0.30 -3.02 -1.08", "O -1.88 -1.49 -0.28", "O -0.14 -0.19 1.48", "O 1.88 -1.55 0.71", "O -0.17 -3.00 1.43", "O -2.14 1.55 -0.34", "O 0.48 3.33 -1.24", "O 2.06 1.55 0.84", "O -0.13 3.24 1.51"], "next_state_found": {"method": "HSE06", "higher_by_eV": {"HSE06": 0.07}, "net_spin_μB": 0, "structure": "One Al lies on a 4-fold site of Ga, with 4 O at 1.71 to 1.80 Å. One Ca lies on a 6-fold site of Ga, with 6 O at 2.17 to 2.31 Å. Those two atoms are 3.38 Å apart."}}], "search": {"charges_tried": [-3, -2, -1, 0, 1, 2], "r2SCAN_relaxations_in_the_small_cell": 320, "r2SCAN_relaxations_in_the_main_cell": 19, "HSE06_relaxations": 22}, "host_crystal": {"lattice": "relaxed in r²SCAN", "primitive_cell_Å": ["0.0000 3.0389 0.0000", "-1.3883 0.0000 5.6397", "6.1273 -1.5195 0.0024"], "atoms_Å": ["Ga 0.7000 0.0000 1.6630", "Ga 4.0390 1.5195 3.9792", "Ga 3.9246 0.0000 1.0480", "Ga 0.8144 1.5195 4.5941", "O 1.1667 0.0000 3.4363", "O 3.5723 1.5195 2.2059", "O 2.0360 0.0000 0.3591", "O 2.7030 1.5195 5.2830", "O 5.0319 0.0000 4.2674", "O -0.2929 1.5195 1.3748"], "static_permittivity_in_r2SCAN_xx_yy_zz": [10.2, 10.4, 12.2], "supercells": {"small": {"atoms": 80, "nearest_image_Å": 9.5}, "main": {"atoms": 170, "nearest_image_Å": 12.6, "matrix": [[-2, -2, -1], [-4, 1, 0], [1, -1, -2]], "k_point": [0.23, -0.188, -0.083]}, "large": {"atoms": 340, "nearest_image_Å": 16.3}}}, "notes_on_the_results": {"notes_with_values_in_HSE06_unless_they_name_another_method": ["In HSE06 the host traps a hole by itself, 0.24 eV from the band's edge, so a further one that a defect holds no more than 0.05 eV deeper isn't counted."]}, "run_times": ["search of many r²SCAN relaxations, four at a time, in the small cell, 8 runs (80 atoms): 489 to 1,509 s each on 16 vCPUs (AMD EPYC).", "r²SCAN relaxation, in the main cell, 20 runs: 52 to 276 s each on 8 vCPUs (AMD EPYC, Intel Xeon).", "HSE06 band edges, in the primitive cell (10 atoms): 16 s on 32 vCPUs (AMD EPYC).", "r²SCAN band edges, in the primitive cell, 2 runs (10 atoms): 4 to 44 s each on 32 vCPUs (AMD EPYC).", "HSE06 relaxation, in the main cell, 23 runs: 6 to 25 s each on one H100.", "r²SCAN relaxation, in the large cell: 58 s on 32 vCPUs (AMD EPYC).", "r²SCAN relaxation, in the large cell, 4 runs: 7 to 12 s each on one H100.", "PBE0 relaxation, in the main cell, 5 runs: 6 to 16 s each on one H100.", "PBE0 band edges, in the primitive cell (10 atoms): 13 s on 32 vCPUs (AMD EPYC)."]}